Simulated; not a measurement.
{"formula": "Ti2CuZn", "space_group": "P4/mmm", "property": "relaxed structure and formation energy", "method": {"name": "r²SCAN", "program": "dft", "known_error": "On alloys and other crystals with few anions or none in our tests, it missed measured formation enthalpies by 0.05 eV per atom and volumes by 1.5% on average. Its competing phases and elements may have used any of our builds. Put on one zero, their energies agreed within 0.13 meV per atom in nine of ten, but about one magnetic run in fifty ended in another state."}, "notes": ["A learned potential took the relaxation's first steps, and DFT finished it. No distortion of lower symmetry was looked for, except any that an order of spins or orbitals brings, so the crystal may be unstable against one.", "The hull is built from a list of measured and predicted phases of these elements, in the same method. Most of those were relaxed by a learned potential and then loosely by DFT, which in a few left the potential's cell as it was.", "In our tests the cohesive energies of 22 transition metals missed by 0.4 eV per atom on average, and a compound carries its elements' errors in proportion.", "The states at the Fermi level are averaged over about 0.1 eV.", "The formation energy is relative to ω-Ti (lower in r²SCAN than its usual form), fcc Cu and hcp Zn.", "Our list of phases has no other structure of this formula, so none was compared.", "r²SCAN can give a metal moments that are too large, or that the real one lacks, and can choose the wrong order."], "values": {"formation_energy_eV_per_atom": -0.162, "energy_above_hull_meV_per_atom": 41, "cohesive_energy_eV_per_atom": 3.85, "band_gap_eV": 0.0, "states_at_fermi_level_per_eV_per_atom": 0.68, "unenhanced_sommerfeld_coefficient_mJ_per_K2_per_mol_of_atoms": 1.61, "density_g_per_cm3": 6.3, "volume_Å3_per_atom": 14.8, "magnetic_order": "ferromagnetic", "kind_of_order_is_decided_in_this_method": true, "net_moment_μB_per_formula_unit": 1.86, "dimensions_of_bonding": 3, "is_polar": false, "nearest_neighbours_Å": {"Ti–Cu": 2.74, "Ti–Zn": 2.74}, "neighbours": {"Ti": "4 Cu at 2.74 Å, 4 Zn at 2.74 Å and 4 Ti at 2.80 Å [cuboctahedron]", "Cu": "8 Ti at 2.74 Å and 4 Zn at 2.80 Å [cuboctahedron]", "Zn": "8 Ti at 2.74 Å and 4 Cu at 2.80 Å [cuboctahedron]"}, "shortest_distances_of_other_pairs_Å": {"Cu–Cu": 3.78, "Zn–Zn": 3.78}, "lowest_mixture_of_other_formulas": [{"formula": "TiCu", "space_group": "P4/nmm", "share_of_atoms": 0.5, "formation_energy_eV_per_atom": -0.143, "structure_is_from": "the Materials Project"}, {"formula": "TiZn", "space_group": "P4/mmm", "share_of_atoms": 0.5, "formation_energy_eV_per_atom": -0.263, "structure_is_by_analogy": true}], "energy_above_that_mixture_meV_per_atom": 41}, "structure": {"cell": {"a": 3.956, "c": 3.781}, "sites": [["Ti", "2e", 0, 0.5, 0.5], ["Cu", "1a", 0, 0, 0], ["Zn", "1c", 0.5, 0.5, 0]], "relaxed_in": "r²SCAN", "before_relaxation": {"source": "a calculated one from the Alexandria database", "space_group": "P4/mmm", "cell": {"a": 3.941, "c": 3.864}, "sites": [["Ti", "2e", 0, 0.5, 0.5], ["Cu", "1a", 0, 0, 0], ["Zn", "1c", 0.5, 0.5, 0]]}}, "run_times": {"relaxation_and_ground_state": ["The learned potential PET-MAD, first guess at the structure, which DFT may not use (4 atoms): 8 s on 4 vCPUs (AMD EPYC).", "r²SCAN single point, 11 runs: from 6 s (4 atoms, 686 k-points, light settings) to 33 s (16 atoms, 192 k-points, spin-polarised, light settings) on 4 vCPUs (AMD EPYC), summing to 2.9 min.", "r²SCAN single point, 3 runs (spin-polarised): from 14 s (16 atoms, 192 k-points, light settings) to 56 s (16 atoms, 864 k-points) on 16 vCPUs (AMD EPYC), summing to 86 s.", "r²SCAN relaxation (4 atoms, 640 k-points, spin-polarised, 6 steps): 15 s on 4 vCPUs (AMD EPYC).", "r²SCAN relaxation, 4 runs (spin-polarised): from 16 s (4 atoms, 3,456 k-points, 5 steps) to 34 s (8 atoms, 1,728 k-points, 7 steps) on 16 vCPUs (AMD EPYC), summing to 1.7 min.", "r²SCAN single point, 2 runs (spin-polarised, light settings): 27 s (8 atoms, 384 k-points) and 54 s (4 atoms, 686 k-points) on 4 vCPUs (AMD EPYC).", "r²SCAN single point with band energies (4 atoms, 3,456 k-points, bands at 333 k-points, spin-polarised): 11 s on 16 vCPUs (AMD EPYC).", "Together these used 71 vCPU-minutes."]}}